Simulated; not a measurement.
{"formula": "La3TaO7", "space_group": "Cmmm", "property": "relaxed structure and formation energy", "method": {"name": "r²SCAN", "program": "dft", "known_error": "On oxides and halides in our tests, it missed measured formation enthalpies by 0.07 eV per atom and volumes by 1% on average. Its competing phases and elements may have used any of our builds. Put on one zero, their energies agreed within 0.13 meV per atom in nine of ten, but about one magnetic run in fifty ended in another state."}, "notes": ["The values with spin–orbit coupling rest on a further run, with no atom moved. All the others leave it out.", "The hull is built from a list of measured and predicted phases of these elements, in the same method. Most of those were relaxed by a learned potential and then loosely by DFT, which in a few left the potential's cell as it was.", "In our tests the cohesive energies of 22 transition metals missed by 0.4 eV per atom on average, and a compound carries its elements' errors in proportion.", "A label such as La1 counts that element's sites, in the structure's order.", "The formation energy is relative to double hcp La, bcc Ta and O₂ molecules.", "In a wide-gap oxide of Ti, V, Nb, Ta, Mo or W, the gap in r²SCAN is typically 0 to 15% below the measured edge of absorption, by our tests.", "With spin–orbit coupling a gap in r²SCAN is usually too narrow, so it needn't be nearer the real one than the gap without."], "caution": "Some of these results are doubtful; see the notes after them.", "structure": {"cell": {"a": 7.689, "b": 11.12, "c": 3.957}, "sites": [["La", "2a", 0, 0, 0], ["La", "4f", 0.25, 0.25, 0.5], ["Ta", "2b", 0.5, 0, 0], ["O", "2c", 0.5, 0, 0.5], ["O", "4j", 0, 0.1301, 0.5], ["O", "8p", 0.1905, 0.377, 0]], "relaxed_in": "r²SCAN", "before_relaxation": {"source": "a calculated one from the Alexandria database", "space_group": "Cmmm", "cell": {"a": 7.736, "b": 11.173, "c": 3.967}, "sites": [["La", "2a", 0, 0, 0], ["La", "4f", 0.25, 0.25, 0.5], ["Ta", "2b", 0.5, 0, 0], ["O", "2c", 0.5, 0, 0.5], ["O", "4j", 0, 0.1306, 0.5], ["O", "8p", 0.1912, 0.3764, 0]]}}, "values": {"formation_energy_eV_per_atom": -3.622, "energy_above_hull_meV_per_atom": 25, "cohesive_energy_eV_per_atom": 7.23, "band_gap_eV": 4.09, "gap_is_direct": false, "least_direct_gap_eV": 4.26, "density_g_per_cm3": 6.97, "volume_Å3_per_atom": 15.38, "magnetic_order": "none", "formation_energy_with_spin_orbit_eV_per_atom": -3.621, "band_gap_with_spin_orbit_eV": 3.99, "least_direct_gap_with_spin_orbit_eV": 4.19, "dimensions_of_bonding": 3, "is_polar": false, "nearest_neighbours_Å": {"Ta–O": 1.98, "La–O": 2.34}, "neighbours": {"La1": "8 O (4 at 2.45 and 4 at 2.74 Å) [LaO₈ cube]", "La2": "6 O (2 at 2.34 and 4 at 2.47 Å) [LaO₆ octahedron, angles 74 to 106°]", "Ta": "6 O (2 at 1.98 and 4 at 2.00 Å) [TaO₆ octahedron, angles 86 to 94°]", "O1": "2 Ta at 1.98 Å (180° apart)", "O2": "4 La (2 at 2.34 and 2 at 2.45 Å)", "O3": "1 Ta at 2.00 Å and 3 La (2 at 2.47 and 1 at 2.74 Å)"}, "shortest_distances_of_other_pairs_Å": {"La–La": 3.84, "La–Ta": 3.84, "Ta–Ta": 3.96}, "lowest_mixture_of_other_formulas": [{"formula": "LaTaO4", "space_group": "P2_1/c", "share_of_atoms": 0.545, "formation_energy_eV_per_atom": -3.521, "structure_is_from": "the Materials Project"}, {"formula": "La2O3", "space_group": "P-3m1", "share_of_atoms": 0.455, "formation_energy_eV_per_atom": -3.683, "structure_is_from": "the Materials Project"}], "energy_above_that_mixture_meV_per_atom": -27}, "measured": ["Measured on La3TaO7 (orthorhombic weberite, Cmcm): band gap 4.6 eV."], "notes_on_the_results": {"notes": ["A learned potential took the relaxation's first steps, and DFT finished it. Its relaxation looked for no distortion of lower symmetry, except any that an order of spins or orbitals brings. A separate calculation of its harmonic phonons, in the same method, gave an imaginary mode. That may mean that the crystal would distort at 0 K. These values are for the structure as given.", "Through its 8 O, La1 shares edges with 10 La and 2 Ta. Through its 6 O, La2 shares edges with 6 La, and corners with 2 La (La–O–La 111°) and 4 Ta. Through its 6 O, Ta shares edges with 2 La, and corners with 8 La and 2 Ta (Ta–O–Ta 180°).", "The crystal lies 25 meV per atom above another structure of this formula, one from the Materials Project in space group Cmcm. That structure has a formation energy of −3.646 eV per atom and 15.0 Å³ per atom, and is listed with 22 atoms in its primitive cell. On its own mesh of k-points, that structure's gap is 4.0 eV in r²SCAN.", "No moments survive from a start with parallel spins.", "The band gap is indirect, from the zone-boundary point k = (0, 1, 0) to the zone-boundary point k = (0.5, 0.5, 0). The least direct gap lies at a point near k = (0.33, 0, 0). Here k is in the reciprocal axes of the conventional cell."]}, "run_times": {"relaxation_and_ground_state": ["The learned potential PET-MAD, first guess at the structure, which DFT may not use (11 atoms): 9 s on 4 vCPUs (AMD EPYC).", "r²SCAN single point, 3 runs (11 atoms): from 6 s (45 k-points) to 13 s (240 k-points) on 4 vCPUs (AMD EPYC), summing to 31 s.", "r²SCAN relaxation (11 atoms, 54 k-points, 5 steps): 13 s on 4 vCPUs (AMD EPYC).", "r²SCAN single point with band energies, 2 runs (11 atoms, 54 k-points): 10 s (bands at 81 k-points) and 11 s (bands at 51 k-points) on 4 vCPUs (AMD EPYC).", "r²SCAN+SOC single point with band energies, 2 runs (11 atoms, 45 k-points): 8 s (bands at 10 k-points) and 11 s (with a search for the band edges over many further k-points) on 16 vCPUs (AMD EPYC).", "Together these used 10 vCPU-minutes."]}}